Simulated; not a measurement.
{"material": "amorphous Si₇₃Al₂₇ oxynitride with 73% N", "nominal_atomic_percent": {"Al": 11.41, "N": 42.15, "O": 15.59, "Si": 30.85}, "how_its_cells_were_made": "The learned potential PET-MAD-S 1.6 cooled 6 melts of about 98 atoms (starting temperature 3900 to 4200 K) at 85 to 93 K/ps, with its pressure corrected to DFT's, to 45% of their starting temperature, and then to 300 K in a few ps. VASP, in r²SCAN+rVV10 without spin, then relaxed each glass's atoms and volume at 0 K. Springs kept the hot anions from pairing. So fast a quench leaves more disorder than a real glass has, and the composition may really crystallise or unmix.", "cell": "Number 2 of 6. One cell's values scatter about the glass's.", "atoms_in_the_cell": {"Al": 11, "N": 41, "O": 15, "Si": 30}, "structure": {"method": "A learned potential's quench, last relaxed in r²SCAN+rVV10 by our DFT code.", "cubic_cell_side_angstrom": 10.177, "positions_angstrom": {"Al": [[7.59, 5.94, 6.33], [3.48, 7.57, 8.35], [9.39, 6.01, 3.66], [9.06, 5.27, 9.13], [3.5, 0.44, 3.01], [7.4, 3.49, 8.02], [6.75, 9.35, 2.97], [8.37, 1.42, 6.62], [0.56, 2.51, 7.97], [4.5, 5.81, 0.91], [9.9, 3.14, 0.7]], "N": [[6.83, 2.84, 3.68], [7.11, 8.8, 4.57], [4.63, 2.65, 5.33], [3.83, 2.39, 2.79], [0.09, 6.32, 10.08], [4.59, 6.14, 9.27], [0.34, 0.73, 8.46], [2.3, 8.1, 9.61], [3.48, 2.25, 10.13], [1.02, 8.36, 1.71], [5.63, 0.63, 9.74], [1.27, 0.01, 5.89], [6.43, 8.52, 1.4], [9.59, 1.72, 3.62], [0.89, 5.92, 2.8], [10.04, 2.36, 6.21], [1.76, 2.85, 4.64], [3.66, 9.61, 1.44], [10.09, 8.14, 7.96], [7.19, 2.75, 6.39], [1.23, 2.69, 1.62], [6.3, 5.7, 1.4], [8.7, 6.88, 2.13], [6.25, 5.11, 5.2], [7.16, 7.71, 7.15], [5.73, 0.56, 2.45], [3.14, 4.66, 1.39], [8.88, 9.79, 6.37], [7.66, 7.04, 9.52], [3.54, 5.09, 4.08], [5.99, 2.98, 1.11], [5.08, 8.46, 8.64], [3.78, 0.02, 4.81], [5.82, 10.14, 6.62], [2.21, 3.37, 7.79], [3.83, 0.97, 7.61], [9.42, 1.25, 0.86], [3.88, 5.25, 6.75], [5.14, 3.26, 8.53], [8.6, 3.85, 1.85], [1.49, 0.42, 3.19]], "O": [[8.22, 9.59, 9.26], [8.2, 1.85, 8.49], [2.09, 8.2, 4.29], [2.91, 8.31, 6.85], [5.0, 7.43, 5.48], [9.7, 8.87, 3.88], [1.91, 6.19, 8.09], [10.07, 3.67, 9.22], [9.28, 4.28, 4.38], [8.64, 4.96, 7.43], [6.31, 5.5, 7.74], [7.62, 4.26, 9.67], [1.04, 5.04, 6.01], [3.38, 7.01, 1.87], [8.85, 6.88, 5.21]], "Si": [[2.23, 4.93, 7.12], [0.13, 6.85, 1.51], [5.13, 10.11, 8.23], [9.11, 0.77, 9.46], [6.12, 7.07, 8.61], [2.58, 5.66, 2.67], [0.36, 1.33, 2.18], [0.8, 1.33, 4.8], [5.32, 9.79, 0.97], [4.85, 4.89, 8.13], [3.38, 3.29, 4.27], [2.62, 9.16, 5.54], [6.13, 8.57, 5.95], [0.99, 7.25, 8.99], [2.84, 3.02, 1.34], [3.43, 2.42, 8.41], [0.24, 9.74, 7.21], [8.52, 3.05, 3.35], [2.6, 8.36, 1.04], [4.53, 1.01, 5.98], [8.69, 8.61, 5.12], [8.39, 8.23, 8.39], [5.66, 2.23, 2.6], [7.31, 7.08, 1.14], [7.12, 4.25, 1.08], [6.24, 3.39, 5.21], [5.2, 2.28, 9.99], [0.43, 3.71, 5.33], [1.02, 8.93, 3.3], [4.68, 5.8, 5.28]]}}, "density": {"method": "The volume that VASP's r²SCAN+rVV10 gave after the learned potential's quench.", "known_error": "It was 4% from the measured density (root mean square) in 45 oxide glasses and dense films.", "g_per_cm3": 3.08}, "thermal_conductivity": {"method": "Calculated by the harmonic theory of Allen and Feldman, in r²SCAN+rVV10 without spin, by our plane-wave PAW DFT code. That relaxed the cell's atoms again at its volume, to 0.003 eV/Å, and found its force constants by perturbation theory, at 500 eV and Γ. They were interpolated to 4×4×4 wavevectors, with the long-ranged forces of the Born charges. A mode's diffusivity sums its couplings to the others by the heat flux, and we gave that sum's delta function a Gaussian's standard deviation of 1.8 meV, which is four spacings of the lower half of the modes. The modes have Bose–Einstein statistics, and the structure is frozen at every temperature. Anharmonicity, the long free paths of sound waves, any electrons' heat and a film's interfaces are left out.", "known_error": "It usually reads low, and it failed its check on films. For about 55 bulk oxide glasses at room temperature, it gave a median 0.8 of the measured value, and 0.65 to 1.1 for eight in ten. About a quarter of those were measured as diffusivities, which we multiplied by our own heat capacities. For 19 oxide and nitride films the median was 0.8 too, but that range was 0.5 to 1.6, and it predicted the changes between one laboratory's films no better than assuming none. In–Zn and In–Ga–Zn oxides read 0.45 to 0.75, and no oxide of Hf or Zr could be checked. Other temperatures are nearly unchecked, and the cold values can be much lower still, as Si₃N₄'s was at 100 K.", "cautions": ["Some of these results are doubtful; see the notes after them."], "at_300_k_w_per_m_k": 1.43, "along_x_y_and_z_at_300_k_w_per_m_k": [1.45, 1.35, 1.48], "by_temperature_w_per_m_k": {"100 K": 0.509, "150 K": 0.834, "200 K": 1.09, "250 K": 1.28, "300 K": 1.43, "400 K": 1.62, "500 K": 1.74, "600 K": 1.81}, "notes_on_the_results": {"cautions": ["In this cell, halving or doubling the Gaussian changes the value at 100 K by 18%."]}}, "dielectric_response": {"method": "Perturbation theory in r²SCAN+rVV10 by our DFT code, on a shifted 2×2×2 mesh, with the ions' part from the harmonic modes at Γ. One soft mode can dominate that part in a cell.", "known_error": "These weren't themselves checked against measurements. In 356 oxide cells both constants were a median 2% above those of a method in VASP, whose static constant erred by about 25% against measured oxides. That one was 1.6 to 1.8 times too high for five of nine films with much La or Zr, and only 0.4 to 0.6 of the four highest measured constants, those of Nb₂O₅, SrTa₂O₆, LaLuO₃ and a bismuth borate.", "electronic_dielectric_constant": 3.77, "static_dielectric_constant": 8.73, "mean_born_charges_e": {"Al": 2.87, "N": -2.4, "O": -2.06, "Si": 3.26}}, "run_times": ["r²SCAN+rVV10 relaxation, perturbation theory with a field and Allen–Feldman sums in our DFT code (97 atoms): 372 s on 16 vCPUs (AMD EPYC)."]}